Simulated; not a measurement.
{"formula": "C6H6CdCl2N4", "space_group": "P2_1/c", "property": "Bader charges", "method": {"name": "r²SCAN+rVV10, with Bader's analysis of the density", "program": "our DFT code", "known_error": "In our tests on over 100 crystals, our DFT code's and VASP's mean charges of an element differed by 0.01 e in the median, and by about 0.3 e at most, in perchlorates, where our DFT code's match a calculation with all the electrons."}, "notes": ["Sites are numbered by element in the order of the structure's list, and are given only where an element's atoms differ by 0.05 e or more.", "A Bader charge is not an oxidation state: in a salt it's usually smaller, and in an alloy it also counts how the atoms share the space.", "Our own script averages the atoms' charges, and gives any maximum of the density on a bond between two like atoms of a non-metal or metalloid to those atoms.", "The remaining notes are on the crystal's structure and ground state.", "The gap in r²SCAN+rVV10 is typically 20 to 30% too narrow, by our tests."], "structure": {"cell": {"a": 14.754, "b": 8.771, "c": 6.994, "beta": 97.07}, "sites": [["Cd", "4e", 0.2347, 0.1466, 0.0898], ["C", "4e", 0.0821, 0.6464, 0.4296], ["C", "4e", 0.0851, 0.6977, 0.9384], ["C", "4e", 0.2136, 0.7068, 0.5813], ["C", "4e", 0.3029, 0.6833, 0.6842], ["C", "4e", 0.4215, 0.5578, 0.8094], ["C", "4e", 0.4413, 0.7095, 0.8376], ["N", "4e", 0.1624, 0.5881, 0.5173], ["N", "4e", 0.1689, 0.6614, 0.0342], ["N", "4e", 0.3353, 0.5427, 0.7152], ["N", "4e", 0.3652, 0.7128, 0.258], ["H", "4e", 0.0274, 0.575, 0.3645], ["H", "4e", 0.0364, 0.6117, 0.8864], ["H", "4e", 0.1914, 0.5528, 0.0592], ["H", "4e", 0.3571, 0.5966, 0.257], ["H", "4e", 0.4631, 0.0405, 0.3508], ["H", "4e", 0.5011, 0.7327, 0.4063], ["Cl", "4e", 0.1301, 0.178, 0.373], ["Cl", "4e", 0.3345, 0.1417, 0.7807]], "relaxed_in": "r²SCAN+rVV10", "starting_structure": "a measured one from the Crystallography Open Database"}, "values": {"mean_charges_e": {"Cd": 1.25, "C": 0.65, "N": -1.31, "H": 0.25, "Cl": -0.69}, "charges_of_unlike_sites_e": {"C1": 0.48, "C2": 0.4, "C3": 1.09, "C4": 1.09, "C5": 0.47, "C6": 0.38, "N1": -1.29, "N2": -1.33, "N3": -1.29, "N4": -1.35, "H1": 0.11, "H2": 0.13, "H3": 0.5, "H4": 0.51, "H5": 0.1, "H6": 0.14}, "mean_basin_volumes_Å3": {"Cd": 15.9, "C": 9.2, "N": 13.8, "H": 5.4, "Cl": 32.3}}, "ground_state": {"method": "r²SCAN+rVV10", "program": "our DFT code", "energy_above_hull_meV_per_atom": 156, "magnetic_order": "none"}, "run_times": {"this_property": ["Our DFT code, r²SCAN+rVV10 single point with Bader charges (76 atoms, 48 k-points): 59 s on 16 vCPUs (AMD EPYC)."]}}